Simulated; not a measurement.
{"formula": "Co2(OH)3Cl", "space_group": "C2/m", "property": "electronic permittivity and Born charges", "method": {"name": "HSE06 perturbation theory, with the ions held, on the structure from r²SCAN+U (U = 2.3 eV on Co), in its magnetic order", "program": "dft", "known_error": "In our tests of HSE06 on 15 magnetic insulators, beside four in which it gave no value or didn't finish, the electronic permittivity was typically 6% from the measured one, and no crystal's mean error was much over 10%, except in two compounds of Eu, whose values were 20 and 51% too high, but no tested crystal was molecular or hydrogen-bonded."}, "notes": ["The indices and the reflectance, at normal incidence, hold well below the gap and above the vibrations, and the polarisability is by Clausius and Mossotti's relation. A single permittivity is a mean over directions, and the single index and the reflectance follow from the mean electronic permittivity. The principal indices are listed lowest first, and the birefringence is their spread.", "Tensors have x along a and y in the plane of a and b, and a Born tensor is that of the atom at its site's listed position, with a row for each direction of the field. An element's sites are numbered in the structure's order.", "The structure's stability wasn't tested in HSE06.", "The remaining notes are on the crystal's structure and ground state.", "In our tests on oxides, the gap in r²SCAN with a U missed measured ones by 0.5 eV on average, and was about as often too wide as too narrow.", "r²SCAN+U can choose the wrong magnetic order, or give one to a crystal that really has none.", "With a U, an order of the d orbitals can distort a crystal far more than it really does."], "caution": "The crystal's structure or ground state is in some doubt; see the notes after the results.", "structure": {"cell": {"a": 10.385, "b": 6.887, "c": 6.219, "beta": 118.01}, "sites": [["Co", "2a", 0, 0, 0], ["Co", "2c", 0, 0, 0.5], ["Co", "4e", 0.25, 0.25, 0], ["O", "4i", 0.2322, 0, 0.1624], ["O", "8j", 0.0329, 0.1964, 0.7708], ["H", "4i", 0.2732, 0, 0.3376], ["H", "8j", 0.0341, 0.3042, 0.2716], ["Cl", "4i", 0.2827, 0, 0.7149]], "relaxed_in": "r²SCAN+U (U = 2.3 eV on Co)", "starting_structure": "a calculated one from the Materials Cloud three-dimensional crystals database, as copied in the data set Massive Atomic Diversity"}, "values": {"electronic_permittivity": 3.03, "refractive_index": 1.74, "principal_refractive_indices": [1.73, 1.73, 1.762], "birefringence": 0.032, "reflectance_below_the_gap": 0.073, "electronic_polarisability_Å3_per_formula_unit": 9.46, "electronic_permittivity_tensor": [[3.09, 0, -0.04], [0, 2.99, 0], [-0.04, 0, 3.01]], "born_charges_e": [{"site": "Co1", "mean": 1.92, "tensor": [[2.2, 0, -0.35], [0, 1.69, 0], [-0.29, 0, 1.87]]}, {"site": "Co2", "mean": 2.11, "tensor": [[1.87, 0, 0], [0, 1.82, 0], [-0.08, 0, 2.62]]}, {"site": "Co3", "mean": 2.11, "tensor": [[2.14, 0.35, 0.08], [0.42, 2.32, 0.16], [0.14, 0.18, 1.86]]}, {"site": "O1", "mean": -1.42, "tensor": [[-1.43, 0, 0.15], [0, -1.54, 0], [0.03, 0, -1.29]]}, {"site": "O2", "mean": -1.44, "tensor": [[-1.47, 0, -0.02], [-0.1, -1.35, -0.12], [0.02, -0.16, -1.49]]}, {"site": "H1", "mean": 0.45, "tensor": [[0.37, 0, -0.21], [0, 0.27, 0], [-0.16, 0, 0.71]]}, {"site": "H2", "mean": 0.45, "tensor": [[0.6, 0.27, 0.04], [0.23, 0.47, 0.03], [0.01, 0.01, 0.28]]}, {"site": "Cl", "mean": -1.18, "tensor": [[-1.37, 0, 0.12], [0, -1.05, 0], [0.13, 0, -1.11]]}]}, "ground_state": {"method": "r²SCAN+U", "program": "dft", "energy_above_hull_meV_per_atom": 0, "magnetic_order": "ferrimagnetic", "kind_of_order_is_decided_in_this_method": false}, "notes_on_the_results": {"notes": ["The remaining notes are on the crystal's structure and ground state.", "The crystal's structure is within 0.1 Å of space group R-3m.", "The crystal's relaxation began in space group R-3m with 18 atoms in the primitive cell, and didn't keep that symmetry.", "The magnetic order is undecided, since the lowest states are too close to rank with confidence."]}, "run_times": {"this_property": ["HSE06 single point (18 atoms, 16 k-points, spin-polarised): 75 s on 16 vCPUs (Intel Xeon).", "HSE06 DFPT permittivity and Born charges with their ground state (18 atoms, 16 k-points, further k-points of its own for the field's response, spin-polarised): 4.0 min on 16 vCPUs (AMD EPYC).", "Together these used 84 vCPU-minutes."]}}